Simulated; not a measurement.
{"formula": "Ta2Pd3Se8", "space_group": "Pbam", "property": "point defect", "of": {"defect": "Se vacancy", "site": ["Se", "4h", 0.0679, 0.3759, 0.5]}, "method": {"name": "HSE06 supercell at one k-point, with the atoms held where r²SCAN left them after a search in PBEsol, and corrected for its size", "program": "VASP 6.6.1, with our DFT code for the band gap and the permittivities, and pydefect 0.10.1 for the correction", "known_error": "Seven anion vacancies' levels were 0.5 eV from measured ones on average."}, "caution": "Some of these results are doubtful; see the notes after them.", "values": {"host_band_gap_eV": 1.24, "stable_charges": [1, 0], "further_charges_may_be_stable": true, "transition_levels": [{"charges": "+1/0", "above_valence_band_eV": 0.34, "below_conduction_band_eV": 0.89}]}, "structure": {"cell": {"a": 11.053, "b": 15.456, "c": 3.583}, "sites": [["Pd", "2a", 0, 0, 0], ["Pd", "4g", 0.1406, 0.2782, 0], ["Ta", "4h", 0.2007, 0.8769, 0.5], ["Se", "4g", 0.0322, 0.8434, 0], ["Se", "4g", 0.2223, 0.9996, 0], ["Se", "4h", 0.0679, 0.3759, 0.5], ["Se", "4h", 0.2334, 0.7134, 0.5]], "relaxed_in": "r²SCAN", "starting_structure": "a calculated one from the Materials Project"}, "ground_state": {"method": "r²SCAN", "program": "our DFT code", "energy_above_hull_meV_per_atom": 0, "magnetic_order": "none"}, "notes_on_the_results": {"notes": ["Charges from +2 to 0 were calculated, in a supercell of 78 atoms whose images lie 10.7 Å apart. There, at one mean-value k-point, away from Γ, VASP relaxed seven defect structures with PBEsol, and then, with r²SCAN, the best at each charge that the defect held. A relaxation stops, often at its first step in the second functional, once it is predicted to gain under 4 meV more in the first or 8 meV in the second, and that gain is counted. One that runs out of steps may have up to 50 meV left. The size correction (after Kumagai and Oba) uses a static permittivity of 11.5 to 17.7 by axis. Of three sites it is on the one that is lowest at a charge of +2, by 0.14 and 0.79 eV in PBEsol. Its other charges were started only there, and on another site its levels may differ. Of the four sites that Se has, only three were calculated.", "VASP then ran HSE06 on three of the defect's structures and on the perfect cell, with the atoms held. Those are the states that were stable in r²SCAN or might become so, and the hybrid hasn't tested any other charge. The valence-band top is the perfect cell's highest level, moved by r²SCAN's step from its k-point to the true top, and the gap of 1.2 eV is HSE06's by our DFT code. These values leave out spin–orbit coupling, which narrows the ground state's gap by 0.02 eV.", "As the Fermi level rises through the gap, the defect's charge goes from +1 to 0. (+1/0) lies 0.34 eV above the valence-band top and 0.89 eV below the conduction-band bottom. No negative state was found to be stable in the gap.", "Counting from the valence-band top, the study from r²SCAN's energies, in the same gap, has (+1/0) at 0.33 eV.", "At a charge of +1, with one unpaired electron and 72% of the atoms' spin on two Pd, three Se and one Ta, its 2 nearest Pd (at first 2.48 Å away) move by under 0.05 Å on average, and its nearest Ta (at first 2.56 Å away) moves about 0.2 Å outwards. At a charge of 0, its 2 nearest Pd (at first 2.48 Å away) move by under 0.05 Å on average, and its nearest Ta (at first 2.56 Å away) moves about 0.1 Å outwards.", "No run was made at a negative charge, since the search stops where PBEsol shows no level of the defect's own for more electrons, so such a state isn't ruled out.", "The remaining notes are on the crystal's structure and ground state.", "At its size, the gap in r²SCAN is typically 20 to 40% too narrow, by our tests, and can be under half the real one."]}, "run_times": {"this_property": ["Our DFT code, r²SCAN single point (26 atoms, 20 k-points): 28 s on 4 vCPUs (AMD EPYC).", "Our DFT code, HSE06 single point with band energies (26 atoms, 24 k-points, bands at 5 k-points): 6.0 min on 32 vCPUs (AMD EPYC).", "Our DFT code, HSE06 single point (26 atoms, 24 k-points): 4.1 min on 32 vCPUs (AMD EPYC).", "Our DFT code, r²SCAN single point with band energies (26 atoms, 32 k-points, bands at 4 k-points): 44 s on 4 vCPUs (AMD EPYC).", "Our DFT code, r²SCAN DFPT Γ-point phonons, permittivity and Born charges with their ground state (26 atoms, 40 k-points, 144-point k-mesh for the density and further k-points of its own for the field's response): 18 s on one H100 GPU.", "pydefect, finite-size charge corrections, 9 runs: 2 to 3 s each on 4 vCPUs, summing to 21 s.", "Its runs, timed or not, include those on the perfect crystal, and the semilocal search for the defect's structures."]}}